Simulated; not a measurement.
{"material": "amorphous In₅₀Hf₂₄Zn₁₄Sn₁₂ oxide", "family": "amorphous oxide semiconductors", "design": {"base": "In", "second": "Hf", "second_percent": 24, "third": "Sn", "third_percent": 12, "fourth": "Zn", "fourth_percent": 14}, "nominal_atomic_percent": {"Hf": 9.2, "In": 19.16, "O": 61.69, "Sn": 4.6, "Zn": 5.36}, "method": "One cell of this glass, which learned potentials quenched from the melt and DFT then relaxed. One cell's values scatter about the glass's. Springs kept the hot anions from pairing. So fast a quench leaves more disorder than a real glass has, and the composition may really crystallise or unmix. VASP then calculated the cells in r²SCAN+rVV10 at one k-point, without spin. A cell counts as relaxed if no force is over 0.15 eV/Å. A learned potential proposes how the ions follow a strain or a field, and directions in which it slides are pinned. That can leave one cell's modulus a fifth too high. The moduli are Voigt's averages, an upper bound. Neighbours are counted within 1.32 times the cation's usual distance to its three nearest anions, and their means are over the cations. The mean bond length averages each kind of bond's median. The formation energy is from the elements' crystals and molecules, whose runs had their own cutoff and k-meshes, with no correction. The electrons' responses are plain r²SCAN's. ε∞ is from our DFT code, by perturbation theory on a 3×3×3 mesh, with the cells as VASP had relaxed them. The ions' part of κ is VASP's, with Born charges from a finite field at one k-point. The spectrum is VASP's, of independent electrons on a 3×3×3 mesh, with the empty bands raised by HSE06's shift. Tauc's line is fitted where α is 30,000 to 200,000 per cm, and no gap is given where it ends well below the cells' lowest transitions. The index is at 633 nm, from our DFT code's ε∞, with that spectrum's dispersion.", "check_against_measurements": {"summary": "Against measurements on dense films and bulk glasses of oxides and oxynitrides, this method's mean error, and its root-mean-square error in a change, were: density 1% low and 5% (45 cases); Young's modulus 18% low and 21% (29 cases); index 1% high and 3% (34 cases); dielectric constant κ 3% low and 37% (76 cases); Tauc gap 13% low and 23% (31 cases, and 1 with no value). Over amorphous materials of all sorts, they were 1% high and 2% for 50 bond lengths, and 1% high and 13% for 53 coordination numbers. No formation energy or thermal conductivity was compared. Those cases had ε∞ from VASP's finite field at one k-point, so the index and κ with our DFT code's ε∞ haven't been compared with measurements.", "properties": {"density": {"bar": "met", "least_change_taken_as_resolved": "12%"}, "Young's modulus": {"bar": "missed, with an error in a change of 21% (23% among films), against a bar of 11% and 64% for predicting no change", "least_change_taken_as_resolved": "26%"}, "refractive index": {"bar": "missed, with an error in a change of 4.1% among films, against a bar of 3.5% and 19% for predicting no change", "least_change_taken_as_resolved": "7%"}, "dielectric constant κ": {"bar": "missed, with an error in a change of 37% (45% among films), against a bar of 15% and 90% for predicting no change", "least_change_taken_as_resolved": "57%"}, "mean bond length": {"bar": "missed, with an error in a change of 2.7% among films, against a bar of 2% and 22% for predicting no change", "least_change_taken_as_resolved": "4%"}, "mean coordination number": {"bar": "missed, with an error in a change of 13% (15% among films), against a bar of 10% and 69% for predicting no change", "least_change_taken_as_resolved": "17%"}}}, "atoms_in_the_cell": {"Hf": 10, "In": 18, "O": 60, "Sn": 4, "Zn": 5}, "density_g_per_cm3": 7.261, "youngs_modulus_gpa": 102.464, "mean_coordination": 5.459, "mean_bond_length_angstrom": 2.101, "formation_energy_ev_per_atom": -2.321, "static_dielectric_constant": 16.449, "refractive_index": 2.099, "bulk_modulus_gpa": 98.737, "shear_modulus_gpa": 38.606, "electronic_dielectric_constant": 4.231, "hse06_gap_between_levels_at_gamma_ev": 3.042, "failures": [], "structure_from_the_learned_potential": {"cubic_cell_side_angstrom": 10.897, "positions_angstrom": {"Hf": [[10.741, 0.568, 6.153], [3.314, 0.978, 4.965], [8.406, 1.535, 1.457], [6.94, 7.239, 3.921], [1.054, 1.888, 3.014], [9.216, 3.73, 3.717], [4.056, 3.055, 7.988], [6.424, 10.613, 4.08], [7.79, 5.594, 1.334], [9.156, 5.2, 6.637]], "In": [[10.573, 10.328, 0.403], [5.437, 10.697, 7.134], [3.713, 7.854, 8.786], [2.13, 0.061, 8.346], [1.748, 6.958, 6.2], [3.86, 5.16, 0.232], [9.602, 2.811, 8.856], [6.437, 2.812, 5.666], [1.861, 2.154, 10.653], [8.668, 8.486, 6.189], [1.275, 3.56, 5.902], [5.638, 6.178, 6.78], [1.97, 9.12, 2.896], [6.634, 0.441, 10.143], [5.624, 2.999, 2.408], [10.595, 6.844, 3.597], [3.757, 5.203, 3.849], [10.864, 8.257, 8.349]], "O": [[10.309, 1.147, 1.984], [2.492, 4.183, 7.584], [3.804, 7.392, 6.638], [5.241, 3.73, 4.289], [0.117, 8.564, 10.331], [5.972, 9.204, 0.033], [6.826, 10.075, 8.519], [6.811, 8.953, 5.342], [8.33, 3.668, 5.598], [4.287, 10.084, 5.361], [8.034, 7.014, 10.787], [3.438, 9.735, 1.495], [9.598, 10.125, 5.284], [5.898, 1.366, 1.021], [0.361, 3.776, 2.622], [5.783, 8.902, 3.13], [10.193, 5.167, 4.812], [6.229, 6.749, 1.984], [10.734, 4.103, 7.434], [10.757, 2.717, 10.557], [4.728, 4.339, 9.473], [2.07, 5.311, 5.004], [10.501, 5.477, 9.969], [5.865, 1.94, 8.762], [8.543, 10.788, 0.2], [1.099, 0.277, 10.12], [3.882, 9.881, 8.386], [7.915, 5.405, 3.341], [0.005, 9.199, 2.175], [8.862, 7.94, 3.886], [3.989, 4.284, 2.023], [2.493, 1.645, 1.63], [1.932, 4.369, 10.756], [0.724, 9.851, 7.251], [1.135, 7.997, 4.484], [1.786, 1.305, 6.531], [3.164, 1.732, 9.17], [7.601, 2.495, 3.178], [5.26, 6.458, 4.728], [2.455, 2.696, 4.305], [5.753, 7.169, 8.607], [1.756, 7.011, 8.362], [6.436, 4.351, 0.567], [4.848, 0.998, 3.504], [9.754, 1.241, 7.613], [10.083, 6.157, 1.69], [3.465, 7.466, 2.985], [8.158, 4.36, 8.418], [8.727, 8.224, 8.29], [7.94, 10.852, 2.858], [6.796, 0.775, 5.768], [8.954, 3.775, 1.492], [1.727, 0.104, 3.96], [10.402, 7.005, 6.663], [10.626, 2.222, 4.736], [5.656, 4.148, 7.108], [4.434, 1.715, 6.496], [7.646, 6.496, 6.043], [3.855, 7.186, 10.84], [8.005, 2.283, 10.313]], "Sn": [[10.855, 4.421, 0.75], [4.81, 8.226, 1.455], [7.126, 8.302, 9.51], [6.651, 3.63, 9.549]], "Zn": [[9.986, 7.144, 10.871], [1.192, 5.084, 8.831], [4.159, 0.581, 1.626], [9.497, 9.808, 3.362], [4.251, 8.234, 4.786]]}}, "structure_relaxed_by_dft": {"cubic_cell_side_angstrom": 10.868, "positions_angstrom": {"Hf": [[10.743, 0.534, 6.104], [3.341, 1.003, 4.952], [8.382, 1.559, 1.392], [6.871, 7.159, 3.921], [1.053, 1.905, 2.99], [9.185, 3.713, 3.723], [4.056, 3.001, 7.993], [6.417, 10.594, 3.99], [7.78, 5.606, 1.331], [9.11, 5.221, 6.649]], "In": [[10.553, 10.35, 0.374], [5.449, 10.381, 6.961], [3.706, 7.798, 8.786], [2.166, 0.049, 8.301], [1.737, 7.015, 6.19], [3.879, 5.145, 0.313], [9.574, 2.797, 8.815], [6.468, 2.72, 5.808], [1.853, 2.182, 10.598], [8.59, 8.495, 6.17], [1.219, 3.549, 5.936], [5.595, 6.158, 6.749], [1.966, 9.156, 2.865], [6.633, 0.476, 10.029], [5.675, 2.974, 2.444], [10.553, 6.835, 3.662], [3.696, 4.881, 4.014], [10.817, 8.225, 8.33]], "O": [[10.297, 1.171, 1.95], [2.469, 4.121, 7.613], [3.8, 7.385, 6.619], [5.27, 3.57, 4.377], [0.151, 8.59, 10.291], [5.956, 9.203, 0.025], [6.818, 10.023, 8.454], [6.67, 8.934, 5.412], [8.314, 3.647, 5.617], [4.16, 10.017, 5.262], [8.054, 7.033, 10.779], [3.428, 9.774, 1.432], [9.536, 10.107, 5.246], [5.956, 1.384, 0.988], [0.349, 3.792, 2.637], [5.784, 8.858, 3.133], [10.146, 5.144, 4.825], [6.217, 6.746, 1.963], [10.685, 4.124, 7.457], [10.725, 2.753, 10.52], [4.673, 4.313, 9.488], [2.008, 5.315, 5.053], [10.491, 5.535, 9.982], [5.91, 1.999, 8.706], [8.525, 10.787, 0.118], [1.051, 0.343, 10.009], [3.893, 9.804, 8.328], [7.858, 5.363, 3.342], [0.005, 9.195, 2.136], [8.781, 7.914, 3.902], [4.046, 4.252, 2.093], [2.49, 1.667, 1.61], [1.939, 4.382, 10.792], [0.752, 9.791, 7.199], [1.127, 8.035, 4.472], [1.803, 1.319, 6.511], [3.238, 1.667, 9.214], [7.622, 2.437, 3.17], [5.172, 6.346, 4.671], [2.484, 2.761, 4.291], [5.755, 7.131, 8.596], [1.748, 6.994, 8.345], [6.419, 4.37, 0.564], [4.85, 0.98, 3.448], [9.749, 1.24, 7.554], [10.041, 6.159, 1.742], [3.409, 7.539, 2.909], [8.141, 4.426, 8.405], [8.697, 8.175, 8.258], [7.931, 10.801, 2.766], [6.785, 0.689, 5.722], [8.927, 3.767, 1.49], [1.689, 0.156, 3.971], [10.358, 6.997, 6.618], [10.619, 2.221, 4.726], [5.631, 4.141, 7.131], [4.448, 1.642, 6.509], [7.589, 6.481, 6.008], [3.85, 7.16, 10.821], [7.999, 2.331, 10.255]], "Sn": [[10.83, 4.442, 0.762], [4.781, 8.245, 1.441], [7.117, 8.283, 9.502], [6.629, 3.693, 9.513]], "Zn": [[10.018, 7.2, 0.078], [1.201, 5.089, 8.843], [4.183, 0.627, 1.53], [9.463, 9.76, 3.32], [4.173, 8.147, 4.694]]}}, "run_times": ["r²SCAN response to a field in our DFT code, 4 runs (96 to 102 atoms): 33 to 39 s each on one H100."]}